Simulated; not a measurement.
{"formula": "AgAl3", "space_group": "Pmmn", "property": "optical response and colour of a metal", "method": {"name": "r²SCAN", "program": "dft", "known_error": "In our tests on 21 metals, its reflectance near 633 nm missed the measured one by 4 percentage points in the median, but by 19 to 28 in copper, TiN and AuAl₂, and in an earlier test by 38 in VN."}, "notes": ["The spectrum is that of independent particles, without local fields or spin–orbit coupling. The free electrons' damping isn't calculated, but taken as 0.1 eV. The transitions between bands are smeared by 0.1 eV, and their lifetimes, which would smooth peaks and dips, are left out.", "A reflectance is a flat surface's at normal incidence, and the colour is that of its mirror reflection in daylight. They and ε are means over polarisations. The film is free-standing and has that mean ε, and the sunlight is AM1.5G. The sphere is far smaller than the wavelength, and a value for a range is a mean over photon energy.", "r²SCAN puts the filled d bands of Ag too high, so any transitions from them begin too low, in a true metal by some tenths of an eV.", "The lowest plasmon is taken as the first energy at which ε₁ rises through zero with an ε₂ under 2, or under 5 if that zero is sharp. The strongest peak of energy loss can lie far higher. Over 8 eV ε₁ often grazes zero, so the plasmon can be many eV wide, and another zero could have counted. Its energy hasn't been tested against measurement."], "values": {"unscreened_plasma_energy_of_free_electrons_eV": 8.18, "least_unscreened_plasma_energy_over_polarisations_eV": 6.5, "polarisation_of_plasmon_and_onset": "along b", "lowest_plasmon_eV": 15.57, "interband_onset_eV": null, "reflectance_percent": {"450 nm": 84, "550 nm": 82, "633 nm": 81, "650 nm": 81}, "permittivity_at_633_nm": {"ε1": -37, "ε2": 36}, "interband_ε2": {"0.5 eV": 90, "0.75 eV": 74, "1 eV": 85, "1.25 eV": 77, "1.5 eV": 49, "2 eV": 33, "3 eV": 11, "5 eV": 1.9}, "plasmonic_quality_−ε1/ε2_at_633_nm": 1.0, "colour_CIELAB": {"L*": 93, "a*": 0, "b*": -1, "C*": 1}, "sunlight_absorbed_by_an_opaque_piece_percent": 17, "daylight_through_a_10_nm_film_percent": 9, "width_of_hyperbolic_range_eV": 0.0, "absorption_of_a_small_sphere_in_water_um2_per_um3": {"400 to 700 nm": 4.8, "700 to 1350 nm": 1.5}, "mean_interband_ε2_from_800_to_2500_nm": 74}, "structure": {"origin_choice": 2, "cell": {"a": 2.882, "b": 3.996, "c": 11.236}, "sites": [["Ag", "2a", 0.25, 0.25, 0.0697], ["Al", "2a", 0.25, 0.25, 0.3143], ["Al", "2a", 0.25, 0.25, 0.565], ["Al", "2a", 0.25, 0.25, 0.8145]], "relaxed_in": "r²SCAN", "starting_structure": "a calculated one from the Alexandria database"}, "ground_state": {"method": "r²SCAN", "program": "dft", "energy_above_hull_meV_per_atom": 6, "magnetic_order": "none"}, "notes_on_the_results": {"notes": ["The free electrons' plasma energy is 8.18 eV (8.1 along a, 9.6 along b and 6.5 along c). The plasmon is given for light polarised along b, where the crystal conducts best. With the transitions between bands, the lowest plasmon lies at 15.57 eV, where that polarisation's ε₁ rises through zero and ε₂, with the free electrons' part, is 0.45.", "For light polarised along b, the ε₂ of the transitions between bands is already over 1 at 0.3 eV, the lowest energy that is looked at, so no onset is given. A clear window, in which it stays under 1 just above the plasmon, is looked for only where the plasmon lies under 5 eV.", "The absorption of a small sphere of it in water has no strong, clear peak between 0.5 and 5 eV, but rises to 70 μm² per μm³ by 5 eV. The sphere's plasmon needs ε₁ near −3.5 and a small ε₂.", "From 0.75 eV to 1.12 eV, ε₁ is negative for one polarisation and positive for another. But to count as hyperbolic it has to be larger in size than ε₂ in both, and no such range is 0.05 eV wide. Within that stretch it comes nearest at 0.88 eV, where ε is −76 + 100i along a, −106 + 82i along b and 19 + 99i along c."]}, "run_times": {"this_property": ["r²SCAN single point with independent-particle optics (8 atoms, 462 k-points, 40 empty bands): 10 min on 4 vCPUs (AMD EPYC)."]}}